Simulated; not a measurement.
{"formula": "CrSnRuO6", "space_group": "P4_2nm", "property": "band gap and magnetic moments under pressure", "method": {"name": "r²SCAN+U (U = 1 eV on Cr), from cells of slightly less and more volume with the shape and atoms relaxed, at 0 K", "program": "dft", "known_error": "In our tests of r²SCAN on nine mostly stiff crystals without moments, the gap's dE/d ln V was on average 1.0 eV from the measured one and its dE/dP 7 meV per GPa, though a soft crystal's error per GPa can be many times that, and those tests say nothing of a magnet's slopes."}, "notes": ["The slopes leave out spin–orbit coupling, which can change them.", "The remaining notes are on the crystal's structure and ground state.", "The magnetic orders were compared without spin–orbit coupling, which is strong on Ru, and can change which is lowest.", "r²SCAN+U can choose the wrong magnetic order, or give one to a crystal that really has none."], "caution": "The crystal's structure or ground state is in some doubt; see the notes after the results.", "structure": {"cell": {"a": 4.614, "c": 9.216}, "sites": [["Cr", "2a", 0, 0, 0], ["Sn", "2a", 0, 0, 0.3306], ["Ru", "2a", 0, 0, 0.6644], ["O", "4c", 0.1857, 0.1857, 0.8306], ["O", "4c", 0.1974, 0.1974, 0.506], ["O", "4c", 0.199, 0.199, 0.1598]], "relaxed_in": "r²SCAN+U (U = 1 eV on Cr)", "starting_structure": "a calculated one from the Alexandria database"}, "values": {"gap_slope_with_pressure_meV_per_GPa": null, "gap_slope_with_log_volume_eV": null, "least_direct_gap_slope_with_log_volume_eV": null, "log_moment_slope_with_log_volume": 0.48, "hydrostatic_bulk_modulus_GPa": 217}, "ground_state": {"method": "r²SCAN+U", "program": "dft", "energy_above_hull_meV_per_atom": 39, "band_gap_eV": 0.07, "band_gap_with_spin_orbit_eV": 0.07, "magnetic_order": "ferrimagnetic"}, "notes_on_the_results": {"notes": ["With 1% less and more volume (steps of 0.01 in ln V), and the shape and atoms relaxed, in the same magnetic order, the pressure changes by +2.22 and −2.12 GPa, which is a bulk modulus of 217 GPa. Each 1% of volume changes a by 0.40% and c by 0.20%.", "The r²SCAN+U gap falls under 0.05 eV, which counts as none, when squeezed, so no slope is given. From the squeezed cell to the stretched one, the conduction bands begin 0.042, 0.072 and 0.103 eV above the top of the valence bands.", "The integral of the spin density's size, which is 0.63 μB per atom, changes by −0.49% when squeezed and by +0.47% when stretched, so d ln m/d ln V is 0.48.", "The remaining notes are on the crystal's structure and ground state.", "The crystal has moments on Ru, which has no U, and in our tests on such compounds so narrow a gap in r²SCAN+U was typically a seventh of HSE06's."]}, "run_times": {"this_property": ["r²SCAN+U relaxation in a fixed cell, 5 runs (18 atoms, 486 k-points, spin-polarised): from 30 s (1 step) to 62 s (4 steps) on 16 vCPUs (AMD EPYC), summing to 3.7 min.", "r²SCAN+U single point with band energies, 3 runs (18 atoms, 486 k-points, spin-polarised): from 28 s to 44 s (both of those: bands at 121 k-points) on 16 vCPUs (AMD EPYC), summing to 1.7 min.", "Together these used 86 vCPU-minutes."]}}